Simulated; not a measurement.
{"formula": "BaDy2CuO5", "space_group": "Pnma", "property": "magnetic ground state among collinear orders", "method": {"name": "r²SCAN", "program": "our DFT code", "known_error": "On insulators without a U in our tests, it told rightly whether a magnet has a net moment or is an antiferromagnet in 124 of 135, missed measured ordered moments by 0.4 μB on average, and gave an order to 9 of 22 that really have none. Its competing phases and elements may have used any of our builds. Put on one zero, their energies agreed within 0.13 meV per atom in nine of ten, but about one magnetic run in fifty ended in another state."}, "notes": ["The moments are spins alone, and a site's is that within a sphere whose radius is about 0.4 of its atom's shortest bond.", "A label such as O2 counts that element's sites, in the structure's order.", "Dy is calculated as trivalent, with its 4f electrons held in the core, so their moment and levels are left out. Its PAW file is pslibrary's, regenerated with an added f projector that was set by agreement with VASP."], "caution": "Some of these results are doubtful; see the notes after them.", "structure": {"cell": {"a": 12.147, "b": 5.655, "c": 7.139}, "sites": [["Ba", "4c", 0.0949, 0.25, 0.0691], ["Dy", "4c", 0.2121, 0.25, 0.6148], ["Dy", "4c", 0.4257, 0.25, 0.8969], ["Cu", "4c", 0.3392, 0.25, 0.2837], ["O", "4c", 0.3998, 0.25, 0.5813], ["O", "8d", 0.0676, 0.5071, 0.6645], ["O", "8d", 0.2277, 0.0048, 0.3549]], "relaxed_in": "r²SCAN", "starting_structure": "a measured one from the Crystallography Open Database"}, "values": {"magnetic_order_without_4f_moments": "antiferromagnetic", "kind_of_order_is_decided_in_this_method": true, "net_moment_without_4f_moments_μB_per_formula_unit": 0.0, "site_moments_without_4f_moments_μB": {"Cu": [0.63, -0.63], "O2": [0.08, -0.08], "O3": [0.09, -0.09]}, "list_of_orders": [{"order": "the ground state's order (spins opposed in half of the Cu–Cu pairs at 5.04 Å, half at 5.73 Å, none at 6.09 Å and all at 7.14 Å)", "energy_meV_per_magnetic_atom": -10.2}, {"order": "spins opposed in half of the Cu–Cu pairs at 5.04 Å, half at 5.73 Å, none at 6.09 Å and none at 7.14 Å", "energy_meV_per_magnetic_atom": -10.1}, {"order": "spins opposed in none of the Cu–Cu pairs at 5.04 Å, all at 5.73 Å, all at 6.09 Å and none at 7.14 Å", "energy_meV_per_magnetic_atom": -8.7}, {"order": "spins opposed in all of the Cu–Cu pairs at 5.04 Å, none at 5.73 Å, all at 6.09 Å and none at 7.14 Å", "energy_meV_per_magnetic_atom": -7.1}, {"order": "parallel spins", "energy_meV_per_magnetic_atom": 0}]}, "ground_state": {"method": "r²SCAN", "program": "our DFT code", "energy_above_hull_meV_per_atom": 0}, "notes_on_the_results": {"notes": ["By their coarse meshes of k-points, the list's energies can be several meV off.", "Spins are opposed in half of the Cu–Cu pairs at 5.04 Å and in all at 5.66 Å. The spins form alternating (011) layers, 4.4 Å apart.", "This is the lowest state found from 14 collinear starts. The list's distances and energies, per Cu, are from rougher runs with fewer k-points, on the structure relaxed from parallel spins. With the full k-points, and relaxed only where that promised a gain, this state lies 10.3 meV per Cu below parallel spins. Relaxing this order promised next to no gain, so its structure is the one to which the parallel start relaxed. The list leaves out further states, from −6.6 up.", "Without a U, the gap in r²SCAN of a compound with moments on an open d shell can be several times too narrow."]}}